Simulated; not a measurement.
{"formula": "Pt5TlSi", "space_group": "P4/mmm", "property": "phonon spectrum", "method": {"name": "harmonic phonons by finite displacements in r²SCAN", "program": "The DFT code for the forces and phonopy 4.13 for the interpolation, with our own scripts for the force constants and sums", "known_error": "In our tests on crystals that r²SCAN makes metals without moments, the entropy at 298 K was typically 2% from the measured one and at worst 13% too low (13 crystals), the highest optical frequency at Γ, without any longitudinal shift, typically 4% and at worst 14% (14), and the zone's boundary wasn't tested."}, "notes": ["The force constants are from frozen waves at 7 distinct wavevectors, on a superlattice that is at least 11 Å across.", "The electrons are smeared by 0.15 eV, which weakens any anomaly that comes from the Fermi surface.", "The sums over the modes are given whether or not the crystal survives to each temperature, and leave out anharmonicity, thermal expansion and the electrons' part.", "The k-points can move a metal's low modes far: in our tests a denser mesh raised one by half in one metal, and made a large imaginary one real in another.", "An instability that the Fermi surface causes between the calculated wavevectors could be missed, as could a weak one to a uniform strain.", "The Debye temperature is that of a Debye spectrum with the same mean frequency, and can lie far from the usual one, which rests on the sound waves.", "The dispersion's lines are in the reciprocal axes of the conventional cell, and run from Γ up to the wave that doubles the primitive cell. A point with * is interpolated, which is least sure for the lowest branches, and can make a real mode imaginary.", "The vibrations are calculated without spin–orbit coupling, which can shift them with such heavy atoms."], "values": {"has_imaginary_modes": false, "highest_frequency_cm-1": 368, "optical_frequencies_at_gamma_cm-1": [47, 47, 53, 53, 72, 91, 120, 120, 128, 132, 136, 149, 149, 155, 155, 330, 330, 368], "frequencies_at_zone_boundary_cm-1": {"Z": [25, 25, 35, 35, 58, 58, 76, 84, 88, 91, 126, 130, 130, 139, 139, 151, 162, 162, 329, 329, 366], "M": [26, 26, 47, 56, 69, 72, 82, 85, 85, 93, 95, 95, 125, 146, 152, 161, 161, 177, 347, 361, 361], "A": [34, 34, 47, 56, 64, 72, 80, 80, 85, 95, 111, 111, 121, 142, 155, 156, 156, 181, 348, 359, 359], "X": [51, 63, 72, 76, 85, 89, 94, 99, 102, 103, 103, 117, 117, 121, 129, 130, 136, 143, 324, 351, 362], "R": [61, 65, 72, 84, 85, 91, 95, 100, 103, 103, 104, 117, 120, 124, 131, 132, 132, 140, 323, 351, 361]}, "dispersion_cm-1": {"(ζ, 0, 0)": {"ζ = 0": [0, 0, 0, 47, 47, 53, 53, 72, 91, 120, 120, 128, 132, 136, 149, 149, 155, 155, 330, 330, 368], "ζ = 1/8*": [16, 23, 40, 52, 53, 57, 58, 73, 90, 118, 119, 124, 131, 137, 147, 152, 152, 152, 329, 334, 365], "ζ = 1/4*": [32, 44, 61, 64, 69, 70, 74, 75, 90, 111, 113, 120, 128, 139, 140, 142, 143, 152, 327, 345, 360], "ζ = 3/8*": [45, 63, 66, 70, 79, 87, 87, 94, 96, 101, 106, 122, 125, 127, 128, 133, 142, 146, 325, 354, 357], "ζ = 1/2": [51, 63, 72, 76, 85, 89, 94, 99, 102, 103, 103, 117, 117, 121, 129, 130, 136, 143, 324, 351, 362]}, "(ζ, ζ, 0)": {"ζ = 0": [0, 0, 0, 47, 47, 53, 53, 72, 91, 120, 120, 128, 132, 136, 149, 149, 155, 155, 330, 330, 368], "ζ = 1/8*": [20, 24, 47, 53, 60, 66, 66, 76, 89, 115, 119, 122, 130, 134, 144, 150, 151, 153, 331, 336, 363], "ζ = 1/4*": [31, 48, 50, 54, 74, 82, 86, 92, 98, 107, 111, 111, 116, 130, 136, 149, 153, 160, 340, 348, 354], "ζ = 3/8*": [29, 53, 55, 58, 66, 79, 82, 85, 88, 94, 95, 99, 130, 139, 148, 152, 158, 171, 348, 354, 358], "ζ = 1/2": [26, 26, 47, 56, 69, 72, 82, 85, 85, 93, 95, 95, 125, 146, 152, 161, 161, 177, 347, 361, 361]}, "(0, 0, ζ)": {"ζ = 0": [0, 0, 0, 47, 47, 53, 53, 72, 91, 120, 120, 128, 132, 136, 149, 149, 155, 155, 330, 330, 368], "ζ = 1/8*": [8, 8, 22, 45, 45, 54, 54, 74, 90, 122, 122, 124, 128, 142, 147, 147, 157, 157, 330, 330, 368], "ζ = 1/4*": [16, 16, 41, 41, 44, 56, 56, 79, 89, 113, 124, 124, 127, 144, 144, 147, 159, 159, 329, 329, 367], "ζ = 3/8*": [22, 22, 37, 37, 57, 57, 63, 83, 88, 100, 127, 128, 128, 141, 141, 150, 161, 161, 329, 329, 367], "ζ = 1/2": [25, 25, 35, 35, 58, 58, 76, 84, 88, 91, 126, 130, 130, 139, 139, 151, 162, 162, 329, 329, 366]}}, "density_of_states": {"bin_width_cm-1": 20, "percent_of_modes": [0, 3, 10, 14, 16, 13, 14, 14, 2, 0, 0, 0, 0, 0, 0, 0, 4, 8, 2]}, "mean_frequency_cm-1": 135, "mean_frequency_by_element_cm-1": {"Pt": 103, "Tl": 97, "Si": 332}, "debye_temperature_of_the_mean_frequency_K": 259, "widest_gap_cm-1": 142, "branch_groups": [{"branches": 18, "range_cm-1": [0, 181], "kinetic_energy_percent": {"Pt": 82, "Tl": 17}}, {"branches": 3, "range_cm-1": [323, 368], "kinetic_energy_percent": {"Si": 94}}], "zero_point_energy_meV_per_atom": 25.1, "vibrational_free_energy_meV_per_atom": {"50 K": 24, "100 K": 18, "200 K": -9, "298 K": -46, "600 K": -204, "1000 K": -473}, "vibrational_entropy_J_per_K_mol_atoms": {"50 K": 6.9, "100 K": 17.4, "200 K": 31.8, "298 K": 41.1, "600 K": 58.0, "1000 K": 70.7}, "isochoric_heat_capacity_J_per_K_mol_atoms": {"50 K": 11.5, "100 K": 18.4, "200 K": 22.6, "298 K": 23.8, "600 K": 24.6, "1000 K": 24.8}, "isochoric_specific_heat_at_298_K_J_per_g_K": 0.138, "mean_on_site_force_constant_N_per_m": {"Pt": 146, "Tl": 132, "Si": 189}, "rms_displacement_along_one_axis_at_298_K_Å": {"Pt": 0.081, "Tl": 0.086, "Si": 0.075}, "rms_displacement_along_one_axis_at_0_K_Å": {"Pt": 0.032, "Tl": 0.032, "Si": 0.046}, "rms_displacement_by_axis_at_298_K_Å": {"Pt": {"c": 0.077, "perpendicular to c": 0.083}, "Tl": {"c": 0.085, "perpendicular to c": 0.087}, "Si": {"c": 0.077, "perpendicular to c": 0.074}}}, "structure": {"cell": {"a": 3.969, "c": 7.221}, "sites": [["Pt", "1a", 0, 0, 0], ["Pt", "4i", 0, 0.5, 0.3019], ["Tl", "1c", 0.5, 0.5, 0], ["Si", "1b", 0, 0, 0.5]], "relaxed_in": "r²SCAN", "starting_structure": "a calculated one from the Materials Project"}, "ground_state": {"method": "r²SCAN", "program": "dft", "energy_above_hull_meV_per_atom": 20, "magnetic_order": "none"}, "notes_on_the_results": {"notes": ["The zone's boundary is listed only where a wave doubles the cell. The softest mode there has 97% of its kinetic energy on Pt, and moves the atoms mostly perpendicular to c. Pt moves furthest."]}, "run_times": {"this_property": ["r²SCAN single point (7 atoms, 1,024 k-points): 31 s on 4 vCPUs (Intel Xeon).", "r²SCAN single point, 30 runs: from 20 s (7 atoms, 1,024 k-points) to 5.1 min (28 atoms, 256 k-points) on 16 vCPUs, summing to 43 min.", "phonopy, phonon spectrum and thermal properties from given force constants (7 atoms): 1 s on 4 vCPUs (Intel Xeon).", "phonopy, phonon density of states from given force constants (7 atoms): 1 s on 4 vCPUs (Intel Xeon).", "phonopy, phonon dispersion from given force constants (7 atoms): 2 s on 4 vCPUs (Intel Xeon).", "Together these used 12 vCPU-hours."]}}